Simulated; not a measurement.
{"reaction": "SeH(OH) → Se + H2O", "what": "Reductive elimination of H–OH from hydrido(hydroxo)selenium, in the gas", "ligands": {"OH": "hydroxo"}, "about": "Each species is calculated as one uncharged molecule in vacuum, in its lowest form found, whatever its form in a real solid, liquid or vapour. Molecules are chosen to fill series, and some have never been made.", "series": ["Reductive elimination of H–OH from MH(OH), in the gas", "Reductive elimination of H–X from SeHX, in the gas"], "method": {"program": "Our DFT code, in Gaussian basis sets, with all electrons and scalar relativity (X2C).", "structures": "Shapes, conformers and spins were searched with the learned potential OrbMol-v2. The lowest few of each spin were then relaxed in PBE0-D3(BJ), which also gave the harmonic vibrations. That used x2c-TZVPPall on C and H, and the energies' basis on other atoms.", "energies": "Single points on those structures, each with a search for lower electronic states, in x2c-TZVPPall (quadruple zeta from K on) with added diffuse functions, and with no counterpoise correction. Open shells are unrestricted, and so is a singlet where that lowers it. Each species has the spin that is lowest in ωB97M-V, which is the main method. ωB97M(2) is a double hybrid.", "CCSD(T)": "On restricted Hartree–Fock orbitals, in x2c-TZVPPall, plus MP2's change on going to x2c-QZVPPall with added diffuse functions. Hf to Hg instead have cc-pwCVTZ-PP and cc-pwCVQZ-PP, with core potentials. The valence is correlated, with any shells just under it, and the rest is frozen. It isn't extrapolated to a complete basis.", "ωB97M-V in PySCF": "A repeat in a second code, PySCF, on the same structures, in def2-TZVPPD, which has core potentials beyond Kr and otherwise no relativity.", "thermal_terms": "An ideal gas at 1 bar, of rigid rotors with PBE0-D3(BJ)'s unscaled harmonic vibrations. The entropy of modes under about 100 cm⁻¹ is damped by Grimme's formula. Only one conformer counts, so entropies and free energies of floppy molecules are rough. All the methods share these terms, and the spin–orbit shift.", "charges_and_bond_orders": "Intrinsic charges and spin populations come from our DFT code's own form of intrinsic atomic orbitals, and bond orders are Wiberg–Mayer indices in similar orbitals.", "spin_orbit_coupling": "Only degenerate radicals' first-order lowering is counted, from their PBE0 orbitals, or for a free atom from our DFT code's built-in PBE atom."}, "check_against_measurements": "This reaction counts as unchecked, as the check had too few cases like it. On 16 measured enthalpies of reductive elimination (of H2, CH4, SiH4 or a halogen, mostly from groups 13 and 14), ωB97M-V is off by a mean of 11 kJ/mol (3.7%), and passes the marks that were set beforehand.", "check_of_the_search": "Of 139 random reactions that were searched again, with 2.5 times the effort and other random starts, 0 of 263 species and 2 of 32 saddles came out over 4 kJ/mol lower. The largest fall in a barrier was 41 kJ/mol (13%). The reaction enthalpies moved by a mean of 0.1 kJ/mol (0.04%). That leaves out 1 whose repeat hadn't ended.", "products_less_reactants": {"enthalpy_at_298_K_kJ_per_mol": {"ωB97M-V": 74.9, "PBE0-D3(BJ)": 83.6, "r²SCAN-D4": 87.9, "ωB97M(2)": 82.0, "CCSD(T)": 70.3, "ωB97M-V in PySCF": 80.8}, "agreement": "The 6 values agree on its sign. They span 18 kJ/mol, or 23% of ωB97M-V's.", "its_parts_kJ_per_mol": {"ωB97M-V electronic energy": 81.3, "spin–orbit shift": -12.1, "PBE0-D3(BJ) zero-point energy": 0.8, "heating to 298 K": 4.9}, "PBE0-D3(BJ)_entropy_at_298_K_J_per_mol_K": 103, "ωB97M-V_Gibbs_energy_at_1_bar_kJ_per_mol": {"298 K": 44, "500 K": 23, "700 K": 2}, "D3(BJ)_dispersion's_part_of_PBE0's_value_kJ_per_mol": 2.9}, "barrier": {"path": "One step, in the reactant's spin, in which a hydrogen moves from the centre to the ligand, which leaves. No other mechanism was searched, and one may be faster. No saddle in the product's spin was searched, nor the crossing to it, so the real rate may be higher or lower by powers of ten.", "search": "It's the lowest found in 16 tries with the learned potential OrbMol-v2, refined in PBE0-D3(BJ). It was followed downhill to both sides in PBE0-D3(BJ) too.", "check_against_measurements": "This reaction counts as unchecked, as the check had too few cases like it. A check on 9 measured activation energies (of β-hydride elimination from alkyls of B, Al and Ga, and of the decay of SiH4, Si2H6 and GeH4) missed its marks, as only 5 gave a saddle in PBE0. With ωB97M-V added for such saddles, 9 of the same cases give one, and ωB97M-V is off by a mean of 10 kJ/mol (6.3%), and most on Si2H6, whose saddle lies under its products. Its changes between like molecules are 83% off, and too few are clear for a verdict.", "notes": ["The saddle is a singlet, and leads to products of that spin or to their complex. Reaching the triplet product needs a change of spin, and a saddle in that spin may lie lower."], "from_the_separate_reactants_to_the_saddle_without_tunnelling": {"enthalpy_at_298_K_kJ_per_mol": {"ωB97M-V": 177.5, "PBE0-D3(BJ)": 173.4, "r²SCAN-D4": 167.2, "ωB97M(2)": 176.4, "CCSD(T)": 172.4, "ωB97M-V in PySCF": 181.1}, "agreement": "The 6 values agree on its sign. They span 14 kJ/mol, or 8% of ωB97M-V's.", "its_parts_kJ_per_mol": {"ωB97M-V electronic energy": 184.6, "spin–orbit shift": 0.0, "PBE0-D3(BJ) zero-point energy": -6.6, "heating to 298 K": -0.5}, "PBE0-D3(BJ)_entropy_at_298_K_J_per_mol_K": -2, "ωB97M-V_Gibbs_energy_at_1_bar_kJ_per_mol": {"298 K": 178, "500 K": 179, "700 K": 180}, "D3(BJ)_dispersion's_part_of_PBE0's_value_kJ_per_mol": 0.0}, "saddle_in_PBE0-D3(BJ)": {"imaginary_wavenumber_cm⁻¹": 1512, "breaking": [{"bond": "Se–H", "length_Å": 1.595, "order": 0.6}, {"bond": "Se–O", "length_Å": 2.001, "order": 0.85}], "forming": [{"bond": "O–H", "length_Å": 1.302, "order": 0.32}], "moving_hydrogen's_intrinsic_charge_e": 0.29, "centre's_intrinsic_charge_e": -0.06, "atoms_Å": "Se 0.000 0.000 0.000; H -0.968 -0.179 1.255; O 0.086 -0.561 1.918; H 0.403 0.232 2.368"}}, "rates": {"method": "Transition-state theory for this one path, with no tunnelling or recrossing. It's capped where the step or its reverse would outrun the collisions of hard spheres 5 Å across. No saddle in the product's spin was searched, nor the crossing to it, so the real rate may be higher or lower by powers of ten. It's the forward rate alone, in the high-pressure limit, so a small molecule at a reactor's pressure can be far slower, and a surface far faster. The rates aren't checked against measurements, and an error of 10 kJ/mol changes one 8-fold at 300 °C. The methods share their entropies, whose error can be tenfold too, and isn't in the spread.", "200 °C": {"log10_of_the_rate_per_s": {"ωB97M-V": -6.8, "PBE0-D3(BJ)": -6.3, "r²SCAN-D4": -5.6, "ωB97M(2)": -6.6, "CCSD(T)": -6.2}, "spread_across_methods_in_powers_of_ten": 1.1, "in_ωB97M-V": {"set_by": "the saddle", "ΔH_kJ_per_mol": 177, "log10_of_the_prefactor_of_exp(−ΔH/RT)_per_s": 12.8}}, "300 °C": {"log10_of_the_rate_per_s": {"ωB97M-V": -3.3, "PBE0-D3(BJ)": -2.9, "r²SCAN-D4": -2.3, "ωB97M(2)": -3.2, "CCSD(T)": -2.8}, "spread_across_methods_in_powers_of_ten": 0.9, "in_ωB97M-V": {"set_by": "the saddle", "ΔH_kJ_per_mol": 176, "log10_of_the_prefactor_of_exp(−ΔH/RT)_per_s": 12.8}}, "400 °C": {"log10_of_the_rate_per_s": {"ωB97M-V": -0.8, "PBE0-D3(BJ)": -0.5, "r²SCAN-D4": 0.0, "ωB97M(2)": -0.7, "CCSD(T)": -0.4}, "spread_across_methods_in_powers_of_ten": 0.8, "in_ωB97M-V": {"set_by": "the saddle", "ΔH_kJ_per_mol": 176, "log10_of_the_prefactor_of_exp(−ΔH/RT)_per_s": 12.8}}}, "species": [{"species": "SeH(OH)", "name": "hydrido(hydroxo)selenium", "formula": "H2OSe", "spin": "singlet", "starts_relaxed": {"by the learned potential": 24, "by DFT, until clearly higher": 3}, "in_PBE0-D3(BJ)": {"bonds_to_the_centre": [{"ligand": "H", "count": 1, "distances_Å": {"Se–H": 1.475}, "bond_order": 0.96, "relaxed_force_constant_N_per_m": 328, "ligand's_intrinsic_charge_e": 0.06}, {"ligand": "OH", "count": 1, "distances_Å": {"Se–O": 1.8}, "bond_order": 0.9, "relaxed_force_constant_N_per_m": 358, "ligand's_intrinsic_charge_e": -0.33}], "angles_degrees": {"H–Se–O": [97]}, "centre's_charge_e": {"intrinsic": 0.27, "Bader": 0.58}, "dipole_moment_D": 1.47, "highest_filled_level_eV": -6.9, "orbital_gap_eV": 5.49, "zero_point_energy_kJ_per_mol": 55.8, "entropy_at_298_K_J_per_mol_K": 263, "strongest_harmonic_infrared_bands_[cm⁻¹,km/mol]": [[427, 70], [670, 49], [1129, 46], [2370, 30], [3870, 91]], "atoms_Å": "Se 0.000 0.000 0.000; H -1.416 0.005 0.414; O 0.697 -0.308 1.631; H 0.853 0.552 2.030"}}, {"species": "Se", "name": "selenium atom", "formula": "Se", "spin": "triplet", "⟨S²⟩_in_ωB97M-V": 2.003, "spins_tried": ["singlet", "triplet"], "electronic_energies_of_other_low_spins_over_this_one_kJ_per_mol": {"broken-symmetry singlet (a mixture of spins, with ⟨S²⟩ = 1.01 in ωB97M-V)": {"ωB97M-V": 37.3, "PBE0-D3(BJ)": 37.9, "r²SCAN-D4": 34.9, "ωB97M(2)": 42.4}}, "in_PBE0-D3(BJ)": {"centre's_intrinsic_spin_population": 2.0, "dipole_moment_D": 0.0, "highest_filled_level_eV": -6.86, "orbital_gap_eV": 2.66, "zero_point_energy_kJ_per_mol": 0.0, "entropy_at_298_K_J_per_mol_K": 177, "atoms_Å": "Se 0.000 0.000 0.000"}}, {"species": "H2O", "name": "water", "formula": "H2O", "smiles": "O", "spin": "singlet"}], "run_times": ["search over shapes, conformers and spins, with the learned potential OrbMol-v2, 2 runs (3 to 4 atoms): 13 to 20 s each on 4 vCPUs (AMD EPYC).", "PBE0-D3(BJ) relaxations and vibrations, in our DFT code, 3 runs (1 to 4 atoms): 7 to 67 s each on 4 vCPUs (AMD EPYC).", "single points in four functionals, with PBE0's charges and bond orders, in our DFT code, 5 runs (1 to 4 atoms): 11 to 64 s each on 4 vCPUs (AMD EPYC).", "CCSD(T) in a triple-zeta basis, and MP2 in a quadruple-zeta one, in our DFT code, 4 runs (1 to 4 atoms): 3 to 16 s each on 4 vCPUs (AMD EPYC).", "search for the saddle point, with the learned potential OrbMol-v2 (4 atoms): 42 s on 4 vCPUs (AMD EPYC).", "PBE0-D3(BJ) saddle search and vibrations, in our DFT code (4 atoms): 77 s on 4 vCPUs (AMD EPYC)."]}